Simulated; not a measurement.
{"formula": "Hg2ZnS3", "space_group": "Cmc2_1", "property": "point defect", "of": {"defect": "Li on Hg's site"}, "method": {"name": "r²SCAN supercell at one k-point, searched from several starting structures in PBEsol, corrected for its size, and set against HSE06's band edges", "program": "VASP 6.6.1, with our DFT code for the band edges and the permittivity, and pydefect 0.10.1 for the correction", "known_error": "Twenty-four acceptors' levels were 0.26 eV from measured ones on average, and mostly too deep; formation energies were 0.5 eV off for Schottky and Frenkel pairs, nearly all in halides, and a like calculation of neutral oxygen vacancies was 0.8 eV off."}, "notes": ["Charges from +3 to −1 were calculated, in a supercell of 48 atoms whose images lie 9.7 Å apart. There, at one mean-value k-point, away from Γ, VASP relaxed 15 defect structures with PBEsol, and then, with r²SCAN, the best at each charge that the defect held. A relaxation stops, often at its first step in the second functional, once it is predicted to gain under 4 meV more in the first or 8 meV in the second, and that gain is counted. One that runs out of steps may have up to 50 meV left. The size correction (after Kumagai and Oba) uses a static permittivity of 15.1 to 16.4 by axis.", "Only the nearest neighbours are listed, so longer bonds may be left out."], "caution": "Some of these results are doubtful; see the notes after them.", "structure": {"cell": {"a": 12.163, "b": 7.035, "c": 6.626}, "sites": [["Hg", "8b", 0.1621, 0.1712, 0], ["Zn", "4a", 0, 0.3397, 0.4985], ["S", "4a", 0, 0.3579, 0.8524], ["S", "8b", 0.1558, 0.1774, 0.3876]], "relaxed_in": "r²SCAN", "starting_structure": "a calculated one from the Alexandria database"}, "values": {"host_band_gap_eV": 1.26, "stable_charges": [0, -1], "transition_levels": [{"charges": "0/-1", "above_valence_band_eV": 0.04, "below_conduction_band_eV": 1.22, "kind": "shallow acceptor"}], "formation_energy_with_fermi_level_at_valence_band_top_eV": {"+1": 0.95, "0": 0.83, "-1": 0.87}, "formation_energy_with_fermi_level_in_mid_gap_eV": 0.24, "growth_for_these_energies": {"favours_the_defect": "most", "chemical_potentials_from_elements_at_0_K_eV": {"Li": -2.27, "Hg": -0.48}, "in_equilibrium_with": ["the phases into which the crystal would decompose, in its place", "elemental S", "solid HgS from the Materials Project", "solid Li₂S from the Materials Project"]}}, "ground_state": {"method": "r²SCAN", "program": "our DFT code", "energy_above_hull_meV_per_atom": 27, "magnetic_order": "none"}, "notes_on_the_results": {"notes": ["Aligned by the mean electrostatic potential, HSE06's valence-band top lies 0.38 eV below r²SCAN's, and its conduction-band bottom 0.24 eV above r²SCAN's, whose gap is 0.64 eV with the supercell's settings. These values leave out spin–orbit coupling, which narrows the ground state's gap by 0.02 eV. Unless it is said below, a deep level stays put while those edges move, so its depth changes by that edge's shift.", "The level (0/−1) is shallow: no deeper state of its hole was found by a search that began in PBEsol, and a hydrogen-like model with a calculated band mass of 0.63 free-electron masses binds it by roughly 0.035 eV. No positive state was found to be stable in the gap (though the crossing (+1/−1) lies only 0.04 eV inside the valence band).", "At a charge of −1, it has 4 S at 2.47 Å, where Hg had 4 S at 2.57 Å.", "At a charge of +1 it or the atoms near it can rearrange, but the best such structure that was found misses being stable by 0.12 eV where it comes nearest: it has 4 S at 2.32 to 2.42 Å, where Hg had 4 S at 2.57 Å, and lies 0.6 Å off the site, and 2 S atoms have moved 1.0 to 1.1 Å towards the defect's site, and two S have formed a bond of 2.10 Å.", "These energies put the crystal 27 meV per atom above its competing phases of other formulas, which is within the functional's error, so it is taken as level with them, which narrows the chemical potentials' range or fixes them.", "With the Fermi level at the valence-band top, the formation energy is 1.28 eV at a charge of +2. By these runs that charge is never stable, and in a larger cell the defect may not keep it.", "With the Fermi level less than 0.39 eV below the conduction-band bottom its energy is below zero, so it would form until it had pushed the Fermi level back.", "The remaining notes are on the crystal's structure and ground state.", "Without spin–orbit coupling, a narrow gap in r²SCAN of a compound of Sb, Te, Hg or Tl can be too wide as well as too narrow."]}, "run_times": {"this_property": ["Our DFT code, r²SCAN single point (12 atoms, 36 k-points): 11 s on 4 vCPUs (AMD EPYC).", "Our DFT code, HSE06 single point (12 atoms, 64 k-points): 1.7 min on 16 vCPUs (AMD EPYC).", "Our DFT code, r²SCAN single point with band energies (12 atoms, 64 k-points, bands at 4 k-points): 15 s on 4 vCPUs (AMD EPYC).", "Our DFT code, r²SCAN DFPT Γ-point phonons, permittivity and Born charges with their ground state (12 atoms, 126 k-points, further k-points of its own for the field's response): 1.8 min on 16 vCPUs (AMD EPYC).", "pydefect, finite-size charge corrections, 15 runs: 2 to 3 s each on 4 vCPUs (AMD EPYC), summing to 33 s.", "Its runs, timed or not, include those on the perfect crystal, and any on an element, but not those behind its hull of competing phases."]}}